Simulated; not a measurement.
{"material": "amorphous ScYO₃ on GaAs", "family": "amorphous insulators on silicon, germanium and other cubic channels", "design": {"channel": "GaAs", "host": "Y", "guest": "Sc", "share": 0.5, "nitrogen": 0}, "what": "one periodic stack of amorphous ScYO₃ and GaAs(001), with two interfaces", "formula": "Ga48Sc26Y26As40O90", "method": "A stack is periodic, with two abrupt interfaces on GaAs(001), and has no native oxide, interlayer, hydrogen or fixed charge. Both of the channel's faces end in Ga. The insulator has just enough extra anions to take the electrons of the faces' cut bonds. The insulator was melted and quenched between the faces by the learned potential PET-MAD, with every mass set to 25 u, under restraints that keep the channel whole, its back bonds free of anions, the anions apart and the film unpolarised. Then r²SCAN relaxed it for up to about eight steps at one k-point, with the channel's inner planes held, and lined up the two sides by the potentials at their atoms. The insulator's edges are medians over 6 cells of the glass alone, which PET-MAD quenched and r²SCAN relaxed. They are from PBE0 with 1/ε∞ of exact exchange, in one snapshot of PET-MAD's zero-point and 300 K vibrations. The channel's edges are HSE06's at r²SCAN's lattice, with the valence edge raised as spin–orbit coupling raises r²SCAN's. The code is our DFT code, but for the channel's lattice and spin–orbit shift and the glass's ε∞, which are VASP's.", "check_against_measurements": {"summary": "This method failed its check, against internal photoemission from one group on 12 channels and photoemission from seven groups on silicon. Between channels, a change in the insulator's conduction edge over the channel's valence edge was 0.68 eV off (root mean square), where 0.5 was allowed and predicting no change gives 0.70. A change of insulator was 0.69 eV off for electrons, against 0.64, and 0.87 for holes, against 0.92. Without silica, both were about twice as far off as predicting no change. Against internal photoemission, the conduction edges of insulators other than silica lay 0.5 eV too low on silicon, on average, and 0.5 eV too high on germanium. Barriers for holes were 0.7 eV too high on average, and Al₂O₃'s and HfO₂'s on silicon 0.9 to 2.3 eV too high. Nine of the alloy channels weren't compared, SiGe among them. The channel's gap, which the barrier for electrons subtracts, is unchecked, as are the density, the permittivity and the bonds.", "properties": {}}, "caveats": ["The potential feels no long-range field, and it sets where the ions near the interface end up, and so the interface's dipole. Melting eight pairs again in r²SCAN moved their mean barriers by up to 0.7 eV, and the standard errors leave that out.", "A stack has a gap if r²SCAN gives it over 0.3 eV at its one k-point. The others are averaged in, and the mean is unsound if they are the majority.", "By our own rule, a cell is partly crystallised if its cations' strongest Bragg peak is over half a perfect crystal's. Glassy ones have 0.15 to 0.4 of it, and some lie between.", "The hybrid's gaps of these glasses can miss those of real films by about 2 eV either way. Silica's is 9.9 eV against a measured 8.9 (Afanas'ev and Stesmans, 2000)."], "this_stack": {"electron_barrier_ev": 1.996, "hole_barrier_ev": 2.653, "r2scan_gap_at_one_k_point_ev": 1.751}, "mean_of_all_stacks": {"electron_barrier_ev": 1.912, "hole_barrier_ev": 2.736, "percent_with_a_gap": 100.0}, "partly_crystallised": false, "strongest_bragg_peak_of_the_cations": 0.385, "mean_atom_of_the_channel_faces": {"bonds_to_insulator_anions": 2.0, "bonds_to_insulator_cations": 0.125, "bonds_along_the_face": 0.0, "share_with_under_four_bonds": 0.0}, "largest_force_left_ev_angstrom": 0.151, "quench_ps": 13.8, "structure_from_learned_potential": {"lattice_angstrom": [[11.336, 0.0, 0.0], [0.0, 11.336, 0.0], [0.0, 0.0, 31.703]], "sites_fractional": [["Ga", 0.0311, 0.0342, 0.4555], ["Ga", 0.2281, 0.2422, 0.4453], ["Ga", 0.9794, 0.4613, 0.4488], ["Ga", 0.2629, 0.7661, 0.4513], ["Ga", 0.4703, 0.9879, 0.4473], ["Ga", 0.761, 0.2641, 0.4526], ["Ga", 0.5078, 0.5427, 0.4419], ["Ga", 0.7438, 0.7235, 0.4526], ["As", 0.1193, 0.3721, 0.3987], ["As", 0.3665, 0.1252, 0.4017], ["As", 0.1232, 0.8826, 0.4074], ["As", 0.3666, 0.64, 0.3983], ["As", 0.6149, 0.3741, 0.4064], ["As", 0.8748, 0.1245, 0.4086], ["As", 0.6278, 0.8747, 0.4086], ["As", 0.8804, 0.6193, 0.4058], ["Ga", 0.9943, 0.2443, 0.3574], ["Ga", 0.2454, 0.9968, 0.3576], ["Ga", 0.9997, 0.7515, 0.3602], ["Ga", 0.2484, 0.5004, 0.3567], ["Ga", 0.4977, 0.2501, 0.3581], ["Ga", 0.7488, 0.9985, 0.3611], ["Ga", 0.5057, 0.7579, 0.3578], ["Ga", 0.7498, 0.499, 0.3598], ["As", 0.125, 0.125, 0.3129], ["As", 0.375, 0.375, 0.3129], ["As", 0.125, 0.625, 0.3129], ["As", 0.375, 0.875, 0.3129], ["As", 0.625, 0.125, 0.3129], ["As", 0.875, 0.375, 0.3129], ["As", 0.625, 0.625, 0.3129], ["As", 0.875, 0.875, 0.3129], ["Ga", 0.0, 0.0, 0.2682], ["Ga", 0.25, 0.25, 0.2682], ["Ga", 0.0, 0.5, 0.2682], ["Ga", 0.25, 0.75, 0.2682], ["Ga", 0.5, 0.0, 0.2682], ["Ga", 0.75, 0.25, 0.2682], ["Ga", 0.5, 0.5, 0.2682], ["Ga", 0.75, 0.75, 0.2682], ["As", 0.125, 0.375, 0.2235], ["As", 0.375, 0.125, 0.2235], ["As", 0.125, 0.875, 0.2235], ["As", 0.375, 0.625, 0.2235], ["As", 0.625, 0.375, 0.2235], ["As", 0.875, 0.125, 0.2235], ["As", 0.625, 0.875, 0.2235], ["As", 0.875, 0.625, 0.2235], ["Ga", 0.0, 0.25, 0.1788], ["Ga", 0.25, 0.0, 0.1788], ["Ga", 0.0, 0.75, 0.1788], ["Ga", 0.25, 0.5, 0.1788], ["Ga", 0.5, 0.25, 0.1788], ["Ga", 0.75, 0.0, 0.1788], ["Ga", 0.5, 0.75, 0.1788], ["Ga", 0.75, 0.5, 0.1788], ["As", 0.125, 0.125, 0.1341], ["As", 0.375, 0.375, 0.1341], ["As", 0.125, 0.625, 0.1341], ["As", 0.375, 0.875, 0.1341], ["As", 0.625, 0.125, 0.1341], ["As", 0.875, 0.375, 0.1341], ["As", 0.625, 0.625, 0.1341], ["As", 0.875, 0.875, 0.1341], ["Ga", 0.9945, 0.008, 0.0898], ["Ga", 0.2501, 0.2486, 0.0867], ["Ga", 0.0028, 0.4994, 0.0886], ["Ga", 0.2555, 0.746, 0.0909], ["Ga", 0.5018, 0.999, 0.0894], ["Ga", 0.7488, 0.2535, 0.0891], ["Ga", 0.4963, 0.5043, 0.0881], ["Ga", 0.7489, 0.7523, 0.0883], ["As", 0.1335, 0.3853, 0.0392], ["As", 0.3708, 0.1115, 0.0431], ["As", 0.1223, 0.8719, 0.0507], ["As", 0.3837, 0.6403, 0.0412], ["As", 0.6181, 0.3743, 0.0433], ["As", 0.8879, 0.1485, 0.0427], ["As", 0.6355, 0.8895, 0.0418], ["As", 0.8781, 0.6275, 0.0461], ["Ga", 0.9821, 0.3024, 0.9923], ["Ga", 0.247, 0.9634, 0.0009], ["Ga", 0.0218, 0.7465, 0.003], ["Ga", 0.235, 0.5427, 0.9975], ["Ga", 0.5157, 0.2215, 0.0017], ["Ga", 0.7556, 0.0382, 0.9992], ["Ga", 0.484, 0.7994, 0.9966], ["Ga", 0.7515, 0.4986, 0.0031], ["Y", 0.4548, 0.7061, 0.7179], ["Sc", 0.9233, 0.0928, 0.7308], ["O", 0.6669, 0.9166, 0.7798], ["O", 0.5534, 0.8178, 0.943], ["Sc", 0.1826, 0.5592, 0.7445], ["O", 0.8013, 0.6475, 0.8834], ["Sc", 0.3905, 0.843, 0.9007], ["O", 0.8586, 0.5267, 0.8092], ["O", 0.4073, 0.6993, 0.7869], ["Y", 0.3344, 0.1574, 0.5983], ["O", 0.8645, 0.4089, 0.9714], ["Sc", 0.1526, 0.2817, 0.7612], ["O", 0.3233, 0.0557, 0.6553], ["O", 0.5975, 0.4214, 0.8146], ["O", 0.8312, 0.7558, 0.5005], ["O", 0.4222, 0.7681, 0.655], ["Sc", 0.212, 0.4592, 0.6199], ["O", 0.1113, 0.1656, 0.4776], ["O", 0.9263, 0.9635, 0.7758], ["Sc", 0.7557, 0.586, 0.7611], ["O", 0.2497, 0.1441, 0.7922], ["Sc", 0.5953, 0.0692, 0.744], ["O", 0.0828, 0.0373, 0.7081], ["O", 0.5883, 0.4297, 0.532], ["O", 0.4934, 0.7184, 0.8712], ["Sc", 0.1093, 0.295, 0.5307], ["Sc", 0.0802, 0.0321, 0.8137], ["Sc", 0.3287, 0.7153, 0.6041], ["O", 0.9913, 0.8867, 0.8531], ["Y", 0.695, 0.2764, 0.6736], ["O", 0.9392, 0.7835, 0.5829], ["O", 0.1659, 0.0898, 0.8708], ["Y", 0.3984, 0.36, 0.7049], ["Y", 0.9517, 0.0802, 0.5596], ["O", 0.0765, 0.4553, 0.4949], ["Sc", 0.6396, 0.683, 0.911], ["O", 0.6558, 0.6945, 0.7176], ["Y", 0.9999, 0.9667, 0.9165], ["O", 0.6972, 0.298, 0.6007], ["O", 0.106, 0.6747, 0.7046], ["O", 0.4246, 0.2654, 0.9571], ["Sc", 0.7691, 0.8435, 0.7335], ["O", 0.0971, 0.338, 0.8268], ["O", 0.7995, 0.4291, 0.7329], ["O", 0.9575, 0.7963, 0.9527], ["O", 0.4136, 0.5333, 0.49], ["O", 0.3046, 0.85, 0.5682], ["Y", 0.6937, 0.6213, 0.6482], ["O", 0.5565, 0.789, 0.5386], ["O", 0.6738, 0.89, 0.8659], ["Y", 0.7764, 0.3784, 0.541], ["Y", 0.2787, 0.048, 0.7239], ["Sc", 0.6312, 0.1293, 0.5788], ["O", 0.6844, 0.8195, 0.6327], ["Y", 0.5175, 0.4123, 0.5988], ["Y", 0.0847, 0.1831, 0.6532], ["O", 0.4208, 0.0257, 0.9024], ["O", 0.5476, 0.229, 0.7153], ["Y", 0.803, 0.9714, 0.6438], ["Sc", 0.3748, 0.0844, 0.8337], ["O", 0.0065, 0.9593, 0.5068], ["Sc", 0.2451, 0.511, 0.5077], ["O", 0.4683, 0.9554, 0.7203], ["Y", 0.7366, 0.7997, 0.5626], ["O", 0.3421, 0.5519, 0.7102], ["O", 0.8713, 0.7281, 0.7662], ["O", 0.2453, 0.7601, 0.8792], ["O", 0.8129, 0.0221, 0.9436], ["Sc", 0.0703, 0.2462, 0.8792], ["O", 0.0411, 0.5864, 0.8853], ["O", 0.8167, 0.3502, 0.8635], ["O", 0.1746, 0.634, 0.6169], ["O", 0.9984, 0.2347, 0.9398], ["O", 0.624, 0.6256, 0.4709], ["O", 0.5803, 0.5153, 0.8922], ["Y", 0.0418, 0.823, 0.7407], ["O", 0.3532, 0.345, 0.6354], ["O", 0.635, 0.135, 0.9749], ["O", 0.9056, 0.2429, 0.6897], ["O", 0.8459, 0.3935, 0.4723], ["O", 0.6425, 0.6509, 0.8096], ["O", 0.7678, 0.0069, 0.5714], ["O", 0.2064, 0.422, 0.5607], ["Sc", 0.2774, 0.3534, 0.8341], ["O", 0.6854, 0.6033, 0.579], ["Sc", 0.5663, 0.821, 0.8211], ["O", 0.1602, 0.0266, 0.9578], ["O", 0.0802, 0.3826, 0.6498], ["Y", 0.4941, 0.2765, 0.5], ["O", 0.6946, 0.2282, 0.5054], ["O", 0.5121, 0.1125, 0.7978], ["O", 0.4819, 0.0206, 0.5843], ["O", 0.5891, 0.4489, 0.6634], ["O", 0.1029, 0.6209, 0.9761], ["O", 0.4792, 0.2438, 0.5657], ["O", 0.3984, 0.9041, 0.8343], ["Sc", 0.7294, 0.4992, 0.8523], ["Y", 0.8889, 0.3375, 0.7928], ["Y", 0.957, 0.6896, 0.8332], ["O", 0.0055, 0.1803, 0.7778], ["O", 0.13, 0.6788, 0.7923], ["Y", 0.7926, 0.0151, 0.8274], ["O", 0.7575, 0.0222, 0.7117], ["O", 0.7478, 0.1824, 0.7893], ["O", 0.9613, 0.0626, 0.6257], ["O", 0.9283, 0.1196, 0.8691], ["Y", 0.4248, 0.4075, 0.9125], ["O", 0.4874, 0.0691, 0.4974], ["O", 0.1487, 0.1746, 0.5812], ["Sc", 0.4338, 0.9123, 0.5339], ["O", 0.0532, 0.4283, 0.7426], ["O", 0.2392, 0.2352, 0.7084], ["O", 0.6705, 0.1443, 0.8745], ["O", 0.8759, 0.5651, 0.6578], ["Y", 0.6138, 0.0045, 0.917], ["O", 0.1871, 0.9159, 0.7793], ["O", 0.2869, 0.4012, 0.7725], ["Sc", 0.6035, 0.2444, 0.8251], ["Sc", 0.4894, 0.5716, 0.829], ["Sc", 0.2687, 0.7863, 0.8139], ["Y", 0.0046, 0.7018, 0.6434], ["Y", 0.916, 0.6038, 0.9371], ["O", 0.9412, 0.267, 0.5472], ["O", 0.6421, 0.0958, 0.6419], ["O", 0.1836, 0.6849, 0.494], ["Y", 0.0156, 0.7743, 0.5205], ["O", 0.9064, 0.8377, 0.6871], ["O", 0.4228, 0.2591, 0.857], ["O", 0.3716, 0.872, 0.4724], ["O", 0.2263, 0.3153, 0.8999], ["O", 0.3321, 0.5094, 0.8582], ["Y", 0.4923, 0.9487, 0.6486], ["O", 0.3478, 0.8632, 0.9723], ["O", 0.2932, 0.3172, 0.4917], ["O", 0.3099, 0.5314, 0.9459], ["Sc", 0.5432, 0.6073, 0.5317], ["Y", 0.2873, 0.1466, 0.9271], ["Sc", 0.9464, 0.4243, 0.6916], ["O", 0.4175, 0.5764, 0.58], ["Y", 0.811, 0.2234, 0.9141], ["Sc", 0.2095, 0.5969, 0.8974], ["O", 0.7171, 0.6072, 0.9622]]}, "structure_after_r2scan": {"lattice_angstrom": [[11.336, 0.0, 0.0], [0.0, 11.336, 0.0], [0.0, 0.0, 31.703]], "sites_fractional": [["Ga", 0.0374, 0.0285, 0.4548], ["Ga", 0.2327, 0.2398, 0.4441], ["Ga", 0.9839, 0.4569, 0.4491], ["Ga", 0.2661, 0.7569, 0.4507], ["Ga", 0.4717, 0.9796, 0.4472], ["Ga", 0.7642, 0.2621, 0.4501], ["Ga", 0.5104, 0.5377, 0.4419], ["Ga", 0.7478, 0.7172, 0.4524], ["As", 0.1223, 0.3707, 0.3984], ["As", 0.3705, 0.1213, 0.4016], ["As", 0.1272, 0.8785, 0.4068], ["As", 0.3706, 0.6356, 0.3977], ["As", 0.6167, 0.3719, 0.4055], ["As", 0.8794, 0.1215, 0.408], ["As", 0.6308, 0.8711, 0.4088], ["As", 0.884, 0.6158, 0.4053], ["Ga", 0.9952, 0.244, 0.3575], ["Ga", 0.2461, 0.9963, 0.3575], ["Ga", 0.0002, 0.751, 0.3603], ["Ga", 0.2491, 0.5002, 0.3567], ["Ga", 0.4981, 0.2492, 0.358], ["Ga", 0.7497, 0.998, 0.3612], ["Ga", 0.5068, 0.7578, 0.3579], ["Ga", 0.7502, 0.4985, 0.3598], ["As", 0.125, 0.125, 0.3129], ["As", 0.375, 0.375, 0.3129], ["As", 0.125, 0.625, 0.3129], ["As", 0.375, 0.875, 0.3129], ["As", 0.625, 0.125, 0.3129], ["As", 0.875, 0.375, 0.3129], ["As", 0.625, 0.625, 0.3129], ["As", 0.875, 0.875, 0.3129], ["Ga", 0.0, 0.0, 0.2682], ["Ga", 0.25, 0.25, 0.2682], ["Ga", 0.0, 0.5, 0.2682], ["Ga", 0.25, 0.75, 0.2682], ["Ga", 0.5, 0.0, 0.2682], ["Ga", 0.75, 0.25, 0.2682], ["Ga", 0.5, 0.5, 0.2682], ["Ga", 0.75, 0.75, 0.2682], ["As", 0.125, 0.375, 0.2235], ["As", 0.375, 0.125, 0.2235], ["As", 0.125, 0.875, 0.2235], ["As", 0.375, 0.625, 0.2235], ["As", 0.625, 0.375, 0.2235], ["As", 0.875, 0.125, 0.2235], ["As", 0.625, 0.875, 0.2235], ["As", 0.875, 0.625, 0.2235], ["Ga", 0.0, 0.25, 0.1788], ["Ga", 0.25, 0.0, 0.1788], ["Ga", 0.0, 0.75, 0.1788], ["Ga", 0.25, 0.5, 0.1788], ["Ga", 0.5, 0.25, 0.1788], ["Ga", 0.75, 0.0, 0.1788], ["Ga", 0.5, 0.75, 0.1788], ["Ga", 0.75, 0.5, 0.1788], ["As", 0.125, 0.125, 0.1341], ["As", 0.375, 0.375, 0.1341], ["As", 0.125, 0.625, 0.1341], ["As", 0.375, 0.875, 0.1341], ["As", 0.625, 0.125, 0.1341], ["As", 0.875, 0.375, 0.1341], ["As", 0.625, 0.625, 0.1341], ["As", 0.875, 0.875, 0.1341], ["Ga", 0.996, 0.006, 0.0895], ["Ga", 0.2518, 0.2463, 0.0861], ["Ga", 0.0042, 0.4965, 0.0886], ["Ga", 0.2552, 0.746, 0.0908], ["Ga", 0.5026, 0.997, 0.0887], ["Ga", 0.7493, 0.2518, 0.0889], ["Ga", 0.4976, 0.5013, 0.0883], ["Ga", 0.7496, 0.7515, 0.0881], ["As", 0.1302, 0.3785, 0.0386], ["As", 0.3701, 0.1063, 0.0417], ["As", 0.1207, 0.8684, 0.0494], ["As", 0.3815, 0.6348, 0.0419], ["As", 0.6169, 0.3691, 0.0428], ["As", 0.8868, 0.1444, 0.0421], ["As", 0.633, 0.884, 0.0401], ["As", 0.8777, 0.6237, 0.0464], ["Ga", 0.9745, 0.2983, 0.9913], ["Ga", 0.2439, 0.9586, 0.9985], ["Ga", 0.0229, 0.7363, 0.0025], ["Ga", 0.2337, 0.535, 0.9983], ["Ga", 0.5199, 0.212, 0.0004], ["Ga", 0.7569, 0.031, 0.9985], ["Ga", 0.4777, 0.7887, 0.9963], ["Ga", 0.7489, 0.4965, 0.0037], ["Y", 0.4578, 0.6788, 0.7162], ["Sc", 0.9253, 0.0754, 0.7291], ["O", 0.6715, 0.8982, 0.7812], ["O", 0.5432, 0.7977, 0.9419], ["Sc", 0.196, 0.5513, 0.7464], ["O", 0.7936, 0.6232, 0.8818], ["Sc", 0.3866, 0.8257, 0.8999], ["O", 0.8493, 0.5039, 0.8089], ["O", 0.3817, 0.6682, 0.7822], ["Y", 0.3389, 0.1432, 0.5979], ["O", 0.8637, 0.4107, 0.972], ["Sc", 0.1565, 0.2767, 0.7596], ["O", 0.325, 0.041, 0.6546], ["O", 0.5742, 0.4002, 0.8151], ["O", 0.8383, 0.7481, 0.4997], ["O", 0.4264, 0.7559, 0.656], ["Sc", 0.2204, 0.4433, 0.621], ["O", 0.1181, 0.1599, 0.476], ["O", 0.9355, 0.9547, 0.7768], ["Sc", 0.7561, 0.5681, 0.7594], ["O", 0.2489, 0.1309, 0.7895], ["Sc", 0.6036, 0.0593, 0.746], ["O", 0.0862, 0.0229, 0.7074], ["O", 0.5893, 0.4165, 0.5309], ["O", 0.4834, 0.6987, 0.8681], ["Sc", 0.1126, 0.2842, 0.5305], ["Sc", 0.0908, 0.0389, 0.8083], ["Sc", 0.3355, 0.6996, 0.6048], ["O", 0.9532, 0.8587, 0.8567], ["Y", 0.7037, 0.2631, 0.6725], ["O", 0.9462, 0.7705, 0.5832], ["O", 0.1732, 0.0784, 0.8669], ["Y", 0.4039, 0.3387, 0.7046], ["Y", 0.9553, 0.068, 0.5589], ["O", 0.0804, 0.4451, 0.4954], ["Sc", 0.6339, 0.6685, 0.9091], ["O", 0.6601, 0.6772, 0.7155], ["Y", 0.9963, 0.9463, 0.9158], ["O", 0.7025, 0.282, 0.599], ["O", 0.1233, 0.6701, 0.7053], ["O", 0.4287, 0.2528, 0.9557], ["Sc", 0.7678, 0.8258, 0.7327], ["O", 0.0928, 0.3155, 0.8274], ["O", 0.8044, 0.4113, 0.7316], ["O", 0.9556, 0.7851, 0.9528], ["O", 0.4156, 0.5358, 0.4897], ["O", 0.3094, 0.8289, 0.5667], ["Y", 0.7062, 0.6059, 0.6468], ["O", 0.5634, 0.7764, 0.5378], ["O", 0.6693, 0.856, 0.8684], ["Y", 0.7792, 0.3662, 0.54], ["Y", 0.2827, 0.033, 0.7234], ["Sc", 0.6351, 0.1124, 0.5791], ["O", 0.6903, 0.8029, 0.6314], ["Y", 0.5243, 0.3967, 0.5984], ["Y", 0.0891, 0.1655, 0.6529], ["O", 0.4241, 0.0045, 0.9004], ["O", 0.5564, 0.2143, 0.7135], ["Y", 0.8084, 0.9539, 0.6433], ["Sc", 0.375, 0.0669, 0.833], ["O", 0.013, 0.9509, 0.5057], ["Sc", 0.2495, 0.5007, 0.5081], ["O", 0.4734, 0.9494, 0.7205], ["Y", 0.7432, 0.7856, 0.562], ["O", 0.3474, 0.5267, 0.7058], ["O", 0.8683, 0.7118, 0.7667], ["O", 0.2369, 0.7484, 0.8794], ["O", 0.8137, 0.0064, 0.9429], ["Sc", 0.0706, 0.2284, 0.8814], ["O", 0.0359, 0.5683, 0.8863], ["O", 0.7775, 0.3193, 0.8582], ["O", 0.1822, 0.6177, 0.6172], ["O", 0.9847, 0.2295, 0.9389], ["O", 0.6301, 0.617, 0.47], ["O", 0.5736, 0.5023, 0.892], ["Y", 0.042, 0.806, 0.7436], ["O", 0.3615, 0.3268, 0.6348], ["O", 0.6405, 0.1288, 0.9721], ["O", 0.9098, 0.2271, 0.6878], ["O", 0.8489, 0.3896, 0.471], ["O", 0.6287, 0.6282, 0.8053], ["O", 0.7722, 0.9919, 0.5702], ["O", 0.2122, 0.4086, 0.5611], ["Sc", 0.2719, 0.3353, 0.8363], ["O", 0.6962, 0.5873, 0.5772], ["Sc", 0.5658, 0.802, 0.8211], ["O", 0.1619, 0.0188, 0.9536], ["O", 0.0863, 0.3644, 0.6485], ["Y", 0.4989, 0.2609, 0.4998], ["O", 0.6978, 0.2199, 0.5018], ["O", 0.5108, 0.1028, 0.7976], ["O", 0.4851, 0.0042, 0.5847], ["O", 0.6022, 0.4371, 0.6615], ["O", 0.1057, 0.6143, 0.9742], ["O", 0.4848, 0.2276, 0.5654], ["O", 0.399, 0.8847, 0.8316], ["Sc", 0.7115, 0.4805, 0.8499], ["Y", 0.8823, 0.315, 0.7928], ["Y", 0.9479, 0.667, 0.8343], ["O", 0.0086, 0.1741, 0.7726], ["O", 0.1216, 0.6684, 0.7932], ["Y", 0.8009, 0.9804, 0.8301], ["O", 0.7601, 0.0025, 0.7111], ["O", 0.746, 0.1625, 0.7868], ["O", 0.9652, 0.047, 0.6248], ["O", 0.9312, 0.1062, 0.8674], ["Y", 0.4206, 0.3992, 0.9136], ["O", 0.4895, 0.0576, 0.4977], ["O", 0.1527, 0.1604, 0.5799], ["Sc", 0.4384, 0.8971, 0.534], ["O", 0.0649, 0.4243, 0.7402], ["O", 0.2443, 0.2219, 0.7081], ["O", 0.6729, 0.1066, 0.8725], ["O", 0.8889, 0.552, 0.6576], ["Y", 0.6136, 0.9794, 0.9183], ["O", 0.1876, 0.9039, 0.7796], ["O", 0.2888, 0.3919, 0.7749], ["Sc", 0.6126, 0.2248, 0.8266], ["Sc", 0.4717, 0.5516, 0.8262], ["Sc", 0.2627, 0.7711, 0.8141], ["Y", 0.0165, 0.6909, 0.6447], ["Y", 0.9084, 0.5947, 0.9372], ["O", 0.9436, 0.2541, 0.5451], ["O", 0.6491, 0.0799, 0.6412], ["O", 0.1837, 0.6745, 0.4919], ["Y", 0.0224, 0.7654, 0.5205], ["O", 0.9092, 0.8211, 0.688], ["O", 0.4092, 0.2338, 0.861], ["O", 0.3747, 0.8631, 0.4716], ["O", 0.2207, 0.304, 0.9021], ["O", 0.3219, 0.4941, 0.8599], ["Y", 0.4974, 0.9365, 0.6502], ["O", 0.3431, 0.8536, 0.9715], ["O", 0.3015, 0.315, 0.4895], ["O", 0.3116, 0.5237, 0.9474], ["Sc", 0.5482, 0.5953, 0.5317], ["Y", 0.2971, 0.1351, 0.924], ["Sc", 0.9551, 0.4091, 0.6909], ["O", 0.426, 0.5624, 0.5808], ["Y", 0.8039, 0.1995, 0.9121], ["Sc", 0.2019, 0.5861, 0.9007], ["O", 0.7126, 0.6024, 0.962]]}, "definitions": "The barrier for holes is the channel's valence edge less the insulator's, and that for electrons is the insulator's conduction edge less the channel's. By our own rule, the glass's valence edge passes over one filled level for every 20 anions, which in oxides usually puts it 0.2 to 0.7 eV under the highest, and with nitrogen can put it further. Its conduction edge passes over up to as many empty levels that are spread over fewer than ten atoms.", "run_times": ["r²SCAN and HSE06 on the channel's crystal in our DFT code (8 atoms): 46 s on 16 vCPUs (Intel Xeon).", "melt, quench and vibrations of the glass with PET-MAD, 6 runs (100 atoms): 1,968 to 2,043 s each on 4 vCPUs (AMD EPYC).", "r²SCAN relaxation of the glass in our DFT code, 6 runs (100 atoms): 74 to 296 s each on 16 vCPUs (AMD EPYC).", "levels of the glass in our DFT code, once with HSE06 and twice with dielectric-dependent PBE0, 6 runs (100 atoms): 212 to 437 s each on 16 vCPUs (AMD EPYC, Intel Xeon).", "melt and quench of the insulator on the channel with PET-MAD, 10 runs (230 atoms): 537 to 1,473 s each on 16 vCPUs (AMD EPYC, Intel Xeon).", "r²SCAN relaxation of the stack in our DFT code, 10 runs (230 atoms): 190 to 780 s each on 16 vCPUs (AMD EPYC, Intel Xeon)."]}